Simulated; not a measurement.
{"formula": "BaPd4As3", "space_group": "P4/mmm", "property": "relaxed structure and formation energy", "method": {"name": "r²SCAN", "program": "dft", "known_error": "On compounds other than oxides and halides in our tests, it missed measured formation enthalpies by 0.06 eV per atom and volumes by 1.6% on average. Its competing phases and elements may have used any of our builds. Put on one zero, their energies agreed within 0.13 meV per atom in nine of ten, but about one magnetic run in fifty ended in another state."}, "notes": ["A learned potential took the relaxation's first steps, and DFT finished it. No distortion of lower symmetry was looked for, except any that an order of spins or orbitals brings, so the crystal may be unstable against one.", "The hull is built from a list of measured and predicted phases of these elements, in the same method. Most of those were relaxed by a learned potential and then loosely by DFT, which in a few left the potential's cell as it was.", "In our tests the cohesive energies of 22 transition metals missed by 0.4 eV per atom on average, and a compound carries its elements' errors in proportion.", "The states at the Fermi level are averaged over about 0.1 eV.", "A label such as As1 counts that element's sites, in the structure's order.", "The formation energy is relative to bcc Ba, fcc Pd (ferromagnetic in r²SCAN, unlike the real metal; the moments lower that metal by about 10 meV per Pd atom) and black As (not its usual form).", "Our list of phases has no other structure of this formula, so none was compared."], "structure": {"cell": {"a": 4.192, "c": 9.336}, "sites": [["Ba", "1a", 0, 0, 0], ["Pd", "4i", 0, 0.5, 0.3429], ["As", "1b", 0, 0, 0.5], ["As", "2h", 0.5, 0.5, 0.1961]], "relaxed_in": "r²SCAN", "before_relaxation": {"source": "a calculated one from the Alexandria database", "space_group": "P4/mmm", "cell": {"a": 4.254, "c": 9.261}, "sites": [["Ba", "1a", 0, 0, 0], ["Pd", "4i", 0, 0.5, 0.3408], ["As", "1b", 0, 0, 0.5], ["As", "2h", 0.5, 0.5, 0.1938]]}}, "values": {"formation_energy_eV_per_atom": -0.631, "energy_above_hull_meV_per_atom": 67, "cohesive_energy_eV_per_atom": 4.01, "band_gap_eV": 0.0, "states_at_fermi_level_per_eV_per_atom": 0.53, "unenhanced_sommerfeld_coefficient_mJ_per_K2_per_mol_of_atoms": 1.24, "density_g_per_cm3": 7.97, "volume_Å3_per_atom": 20.5, "magnetic_order": "none", "dimensions_of_bonding": 3, "is_polar": false, "nearest_neighbours_Å": {"Pd–As": 2.5, "Ba–As": 3.48}, "neighbours": {"Ba": "8 As at 3.48 Å [BaAs₈ cube]", "Pd": "4 As (2 at 2.50 and 2 at 2.56 Å) and 5 Pd (1 at 2.93 and 4 at 2.96 Å) [PdAs₄ tetrahedron]", "As1": "8 Pd at 2.56 Å", "As2": "4 Pd at 2.50 Å and 4 Ba at 3.48 Å"}, "shortest_distances_of_other_pairs_Å": {"Ba–Pd": 3.83}, "lowest_mixture_of_other_formulas": [{"formula": "BaPd5As3", "space_group": "Cmcm", "share_of_atoms": 0.675, "formation_energy_eV_per_atom": -0.675, "structure_is_from": "Alexandria"}, {"formula": "BaPd2As2", "space_group": "I4/mmm", "share_of_atoms": 0.188, "formation_energy_eV_per_atom": -0.852, "structure_is_from": "the Materials Project"}, {"formula": "BaPd4As6", "space_group": "C2/c", "share_of_atoms": 0.138, "formation_energy_eV_per_atom": -0.605, "structure_is_by_analogy": true}], "energy_above_that_mixture_meV_per_atom": 67}, "notes_on_the_results": {"notes": ["Through its 8 As, Ba shares faces with 4 Ba, edges with 4 Ba and 8 Pd, and corners with 16 Pd. Through its 4 As, Pd shares edges with 2 Ba and 5 Pd, and corners with 4 Ba and 10 Pd (Pd–As–Pd 109 to 180°).", "No lower state came from starting with parallel spins."]}, "run_times": {"relaxation_and_ground_state": ["The learned potential PET-MAD, first guess at the structure, which DFT may not use (8 atoms): 14 s on 4 vCPUs (AMD EPYC).", "r²SCAN single point, 5 runs (8 atoms): from 7 s (196 k-points, light settings) to 16 s (196 k-points, spin-polarised, light settings) on 4 vCPUs (AMD EPYC), summing to 60 s.", "r²SCAN relaxation (8 atoms, 256 k-points, 6 steps): 24 s on 4 vCPUs (AMD EPYC).", "r²SCAN single point with band energies (8 atoms, 294 k-points, bands at 144 k-points): 18 s on 4 vCPUs (AMD EPYC).", "Together these used 7.7 vCPU-minutes."]}}